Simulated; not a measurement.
{"material": "amorphous SiO₂/largely crystalline HfO₂ with an oxide layer of 75% Dy and 25% Ca", "family": "dipole layers between amorphous silica and largely crystalline hafnia", "design": {"dopant": "Ca", "codopant": "Dy", "share": 75}, "added_cations_1e14_per_cm2": {"Ca": 1.81, "Dy": 5.44}, "method": "Learned potentials made this structure. NEP89 quenched the two films, and PET-MAD relaxed them, and then, with every mass set to 25 u, melted the middle of the stack at 5000 K, held it at 3200 K for 4.5 ps, cooled it to 1400 K in 9 ps and then to 100 K, and relaxed it. r²SCAN in our DFT code at 500 eV (PAW, Γ point, dipole correction) then relaxed it for up to 12 steps, towards 0.12 eV/Å. Atoms tagged 0 stayed where the potentials put them, and those tagged 2 moved as one body. The undoped stacks' and crystalline oxides' values were calculated beforehand in our DFT code, with the same PAW files. A threshold shift is the vacuum step of a blank, which is the same stack with a layer of HfO₂, less this stack's. The learned potential is poor for open 4f shells, so it melted Y in place of Dy, and only the DFT relaxation tells the two apart. There Dy is trivalent, with its 4f electrons held in the core, so their levels are left out of the gap.", "check_against_measurements": "This method missed its check: for six elements, differences between mean shifts were 0.32 V off, where 0.25 was allowed and predicting no change gives 0.44. That supports a large change's direction, and not its size. The other quantities are unchecked. No measured shift was compared for Ca. Measured with Dy alone, in other stacks: about −0.25 V from a 1 nm cap, of which an unknown share reached the interface (Van Elshocht et al., Journal of Vacuum Science and Technology B 27, 209, 2009).", "limits": "There is no silicon channel, gate metal or fixed charge, and the layer was put at the interface by hand. The potentials have no explicit long-range electrostatics. PET-MAD's energies favour large dipoles more than r²SCAN's do, so it probably exaggerates differences between layers. The slab's free faces can set its gap. The melt's height is fixed by an assumed volume for each oxide, which the added thickness mostly repeats.", "note": "This is one small glass. Its step scatters from glass to glass by 0.6 to 1.2 V, depending on the layer, so only the mean of many is a prediction. A state's shares are as our DFT code divides it among the atoms, and another division would give other shares.", "caution": "Some of these results are doubtful; see the notes after them.", "zero_of_the_shifts": "The blank only adds HfO₂ to HfO₂, which should shift nothing, yet its vacuum step lies 0.26 ± 0.05 V from that of the stack with no layer, for an unknown cause. So the zero of these shifts is unsure by about that much, and those from the blank were mostly more negative than the measured ones.", "threshold_shift_of_all_cells_V": {"mean": -0.595, "standard_error": 0.078, "cells": 128, "mean_from_the_stack_with_no_layer": -0.33}, "r2SCAN": {"vacuum_step_hafnia_less_silica_eV": 0.31, "slab_gap_eV": 3.207, "highest_filled_state_shares": {"O": 0.95, "Si": 0.0, "Hf": 0.04, "Dy": 0.0, "Ca": 0.0}, "lowest_empty_state_shares": {"O": 0.54, "Si": 0.44, "Hf": 0.0, "Dy": 0.0, "Ca": 0.02}, "threshold_shift_V": -1.326, "largest_force_left_eV_per_angstrom": 0.338, "dopants": {"Ca": {"effective_coordination_number": 4.05, "oxygen_bond_angstrom": 2.272, "share_of_its_oxygens_on_Si": 0.44, "share_of_its_oxygens_on_Hf": 0.33}, "Dy": {"effective_coordination_number": 4.92, "oxygen_bond_angstrom": 2.232, "share_of_its_oxygens_on_Si": 0.43, "share_of_its_oxygens_on_Hf": 0.48}}, "Si_O_Si_bridges": 43, "oxygens_on_one_Si": 9, "O_O_bonds": 0}, "structure_from_the_learned_potentials": {"cell_angstrom": [10.5, 10.5, 29.0], "elements": "O Si O O O Si Si Si Si O O Si O O O O Si O O O O O O Si O Si O O O O O Si O O O O Si O O Si O O Si O Si Si O O O Si Si Si Si O Si Si O Si O O O Si Si O O O O O O O O O O Hf O O O Hf Hf Hf O O O Hf O O O O Hf Hf Hf Hf O Hf Hf O O O O O Hf Hf O O O Hf Hf Hf O O O O O O O Hf O O O O O O O Hf O O Hf Hf Hf O O Hf O O O O Hf O O O O O O Hf Dy O O Dy O O O Dy O O Dy O O Dy O O Ca Ca Dy", "tags": "1001110111111100000110001101011101111010101110000101000111010000011100012222111221212111111121221122212122212222111211122112121221112211221122121111111111111111111", "positions_angstrom": [[6.262, 0.661, 10.57], [4.524, 10.298, 5.771], [1.972, 4.996, 6.317], [3.643, 0.294, 9.796], [1.674, 5.045, 10.343], [4.32, 7.702, 11.061], [3.104, 3.962, 6.887], [9.272, 5.904, 13.02], [4.713, 0.566, 11.097], [0.96, 8.611, 10.245], [7.735, 8.222, 14.229], [7.604, 10.238, 10.791], [8.56, 6.94, 11.992], [7.481, 3.55, 10.643], [4.598, 0.019, 7.409], [3.506, 0.895, 5.108], [0.924, 6.164, 6.782], [7.426, 4.479, 6.164], [9.435, 8.549, 8.481], [0.067, 8.645, 14.424], [4.618, 9.946, 12.21], [1.912, 10.171, 6.712], [0.801, 6.593, 8.351], [9.848, 1.529, 6.115], [3.704, 6.97, 18.177], [7.232, 7.233, 11.083], [3.828, 8.836, 5.547], [0.213, 0.473, 12.635], [4.62, 3.964, 6.22], [4.064, 4.154, 10.958], [3.105, 7.912, 12.113], [0.274, 7.909, 9.087], [3.237, 8.404, 8.065], [8.381, 4.566, 12.938], [10.068, 3.592, 11.127], [5.777, 7.333, 11.844], [3.595, 3.322, 12.284], [7.57, 10.186, 7.364], [0.312, 5.594, 12.563], [2.565, 8.672, 6.591], [9.423, 6.32, 14.604], [9.697, 3.078, 6.522], [9.23, 0.673, 13.146], [3.995, 1.817, 11.819], [9.14, 7.984, 14.892], [2.15, 1.126, 5.991], [9.974, 0.565, 7.428], [9.91, 5.659, 6.398], [6.497, 2.114, 6.751], [3.252, 5.06, 9.899], [7.138, 0.727, 6.181], [8.604, 3.406, 11.81], [8.919, 4.444, 6.87], [8.658, 4.427, 8.488], [4.135, 9.626, 8.694], [7.312, 4.572, 9.392], [4.893, 8.73, 9.833], [0.899, 4.397, 11.6], [6.092, 4.233, 8.366], [1.938, 3.426, 12.356], [2.488, 2.455, 6.887], [8.942, 10.105, 8.246], [6.124, 3.7, 6.823], [1.508, 7.546, 6.108], [8.492, 1.073, 5.336], [7.168, 6.082, 9.944], [8.704, 0.27, 9.703], [7.47, 8.671, 10.39], [3.309, 4.565, 8.352], [6.03, 0.002, 5.235], [0.724, 1.404, 5.258], [3.907, 6.501, 10.032], [3.649, 2.767, 22.074], [5.399, 3.884, 22.356], [0.152, 5.294, 21.874], [5.392, 5.255, 23.824], [1.895, 6.69, 19.934], [7.181, 0.297, 19.704], [7.16, 5.513, 19.78], [7.152, 1.301, 23.465], [7.15, 0.044, 21.883], [8.906, 1.42, 19.88], [1.898, 0.004, 23.837], [5.414, 2.936, 18.403], [7.146, 8.018, 22.066], [7.09, 9.381, 18.288], [1.948, 9.374, 20.101], [3.85, 9.453, 18.267], [1.951, 8.155, 18.378], [3.669, 0.317, 19.754], [0.188, 5.571, 19.765], [1.92, 2.832, 18.416], [3.637, 5.295, 21.874], [8.889, 2.935, 18.401], [8.903, 3.882, 22.358], [8.896, 5.257, 23.826], [1.892, 1.408, 19.951], [5.332, 4.146, 20.181], [8.904, 0.005, 23.835], [5.4, 0.005, 23.838], [5.397, 9.135, 22.366], [3.625, 5.534, 19.741], [3.646, 0.043, 21.882], [9.017, 0.648, 14.763], [0.152, 2.768, 22.076], [3.643, 6.546, 23.459], [1.9, 3.885, 22.362], [0.145, 0.309, 19.757], [0.151, 0.045, 21.878], [0.145, 8.019, 22.069], [5.403, 2.448, 23.885], [1.892, 7.698, 23.889], [8.934, 4.152, 20.202], [5.382, 6.66, 20.114], [5.411, 9.392, 20.275], [3.65, 1.298, 23.465], [5.452, 1.407, 19.843], [0.056, 9.382, 18.331], [7.08, 6.896, 18.218], [1.902, 2.447, 23.892], [5.397, 7.695, 23.887], [1.797, 3.258, 16.372], [7.153, 4.106, 18.383], [7.144, 6.548, 23.454], [8.942, 6.664, 19.937], [7.142, 5.294, 21.87], [5.425, 8.079, 18.704], [8.897, 9.136, 22.362], [0.151, 1.296, 23.466], [3.649, 4.204, 18.169], [4.23, 8.566, 15.02], [8.805, 8.104, 18.494], [7.153, 2.768, 22.071], [8.893, 7.697, 23.886], [9.078, 8.426, 16.454], [0.187, 4.145, 18.314], [1.895, 9.136, 22.362], [3.645, 8.018, 22.075], [3.62, 1.62, 18.07], [1.941, 4.128, 20.168], [1.896, 5.256, 23.836], [8.9, 2.448, 23.892], [8.856, 9.381, 20.205], [0.145, 6.549, 23.459], [0.004, 10.197, 16.242], [5.443, 3.166, 16.387], [8.489, 2.098, 12.703], [0.216, 4.878, 16.238], [1.892, 9.107, 16.44], [7.235, 1.619, 17.903], [2.086, 5.887, 15.431], [3.598, 4.264, 15.736], [5.88, 0.473, 15.125], [0.196, 1.51, 17.995], [7.214, 2.046, 15.647], [4.157, 3.762, 13.69], [8.096, 10.221, 12.331], [5.898, 9.246, 13.889], [8.998, 3.369, 16.403], [0.222, 6.783, 17.98], [1.923, 9.995, 11.69], [3.984, 10.471, 16.27], [2.308, 7.799, 14.555]]}, "structure_after_r2SCAN": {"cell_angstrom": [10.5, 10.5, 29.0], "elements": "O Si O O O Si Si Si Si O O Si O O O O Si O O O O O O Si O Si O O O O O Si O O O O Si O O Si O O Si O Si Si O O O Si Si Si Si O Si Si O Si O O O Si Si O O O O O O O O O O Hf O O O Hf Hf Hf O O O Hf O O O O Hf Hf Hf Hf O Hf Hf O O O O O Hf Hf O O O Hf Hf Hf O O O O O O O Hf O O O O O O O Hf O O Hf Hf Hf O O Hf O O O O Hf O O O O O O Hf Dy O O Dy O O O Dy O O Dy O O Dy O O Ca Ca Dy", "tags": "1001110111111100000110001101011101111010101110000101000111010000011100012222111221212111111121221122212122212222111211122112121221112211221122121111111111111111111", "positions_angstrom": [[6.184, 0.777, 10.348], [4.524, 10.298, 5.771], [1.972, 4.996, 6.317], [3.608, 0.201, 9.832], [1.69, 4.929, 10.266], [4.454, 7.703, 11.027], [3.104, 3.962, 6.887], [9.456, 6.089, 12.887], [4.72, 0.508, 11.079], [0.875, 8.457, 10.345], [8.332, 8.462, 13.794], [7.523, 10.387, 10.682], [8.749, 6.94, 11.677], [7.444, 3.788, 10.724], [4.598, 0.019, 7.409], [3.506, 0.895, 5.108], [0.924, 6.164, 6.782], [7.426, 4.479, 6.164], [9.435, 8.549, 8.481], [0.63, 8.883, 13.908], [5.008, 9.876, 12.132], [1.912, 10.171, 6.712], [0.801, 6.593, 8.351], [9.848, 1.529, 6.115], [4.194, 7.162, 17.78], [7.325, 7.297, 10.94], [3.828, 8.836, 5.547], [0.079, 0.799, 12.169], [4.62, 3.964, 6.22], [4.052, 3.916, 10.808], [3.268, 8.027, 12.072], [0.202, 7.833, 9.146], [3.237, 8.404, 8.065], [8.475, 4.808, 12.99], [10.027, 3.614, 11.158], [5.916, 7.277, 11.766], [3.605, 3.205, 12.205], [7.57, 10.186, 7.364], [0.445, 5.622, 12.429], [2.565, 8.672, 6.591], [9.839, 6.592, 14.404], [9.697, 3.078, 6.522], [9.236, 0.891, 12.957], [3.912, 1.635, 11.908], [9.719, 8.281, 14.518], [2.15, 1.126, 5.991], [9.974, 0.565, 7.428], [9.91, 5.659, 6.398], [6.497, 2.114, 6.751], [3.279, 4.992, 9.898], [7.138, 0.727, 6.181], [8.572, 3.616, 11.882], [8.919, 4.444, 6.87], [8.658, 4.427, 8.488], [4.135, 9.626, 8.694], [7.307, 4.662, 9.361], [4.959, 8.67, 9.737], [0.928, 4.338, 11.552], [6.092, 4.233, 8.366], [1.963, 3.384, 12.338], [2.488, 2.455, 6.887], [8.942, 10.105, 8.246], [6.124, 3.7, 6.823], [1.508, 7.546, 6.108], [8.492, 1.073, 5.336], [7.203, 6.236, 9.715], [8.686, 0.358, 9.644], [7.479, 8.797, 10.378], [3.309, 4.565, 8.352], [6.03, 0.002, 5.235], [0.724, 1.404, 5.258], [3.954, 6.412, 10.144], [4.169, 2.978, 21.684], [5.919, 4.094, 21.966], [0.672, 5.504, 21.484], [5.912, 5.465, 23.434], [2.394, 6.92, 19.544], [7.682, 0.492, 19.319], [7.676, 5.74, 19.392], [7.672, 1.511, 23.075], [7.67, 0.255, 21.493], [9.418, 1.626, 19.497], [2.418, 0.215, 23.447], [5.927, 3.145, 18.067], [7.666, 8.228, 21.676], [7.612, 9.591, 17.88], [2.458, 9.587, 19.742], [4.312, 9.649, 17.909], [2.462, 8.379, 18.042], [4.182, 0.523, 19.39], [0.686, 5.777, 19.383], [2.425, 3.046, 18.083], [4.157, 5.505, 21.484], [9.381, 3.138, 18.04], [9.422, 4.093, 21.968], [9.416, 5.468, 23.435], [2.394, 1.619, 19.591], [5.852, 4.371, 19.793], [9.424, 0.216, 23.445], [5.919, 0.216, 23.448], [5.916, 9.346, 21.975], [4.137, 5.759, 19.365], [4.166, 0.254, 21.491], [9.324, 0.72, 14.555], [0.671, 2.978, 21.686], [4.162, 6.756, 23.069], [2.42, 4.096, 21.972], [0.651, 0.509, 19.402], [0.671, 0.256, 21.487], [0.665, 8.23, 21.679], [5.923, 2.658, 23.495], [2.412, 7.909, 23.499], [9.446, 4.372, 19.812], [5.9, 6.882, 19.687], [5.934, 9.596, 19.86], [4.17, 1.509, 23.075], [5.957, 1.616, 19.484], [0.593, 9.581, 17.978], [7.615, 7.105, 17.808], [2.422, 2.658, 23.502], [5.917, 7.906, 23.497], [2.288, 3.455, 16.043], [7.667, 4.328, 18.0], [7.664, 6.759, 23.064], [9.455, 6.887, 19.554], [7.662, 5.504, 21.48], [5.932, 8.286, 18.274], [9.417, 9.346, 21.971], [0.671, 1.507, 23.075], [4.14, 4.398, 17.826], [4.827, 8.621, 14.957], [9.327, 8.312, 18.104], [7.673, 2.979, 21.681], [9.412, 7.908, 23.496], [9.671, 8.746, 16.06], [0.682, 4.335, 17.951], [2.415, 9.346, 21.972], [4.165, 8.229, 21.685], [4.124, 1.825, 17.714], [2.445, 4.358, 19.788], [2.416, 5.466, 23.446], [9.42, 2.659, 23.502], [9.369, 9.591, 19.806], [0.665, 6.76, 23.069], [0.507, 10.552, 15.978], [5.934, 3.422, 16.052], [8.405, 2.352, 12.854], [0.693, 5.062, 15.885], [2.366, 9.42, 16.05], [7.715, 1.839, 17.558], [2.54, 6.063, 15.111], [4.068, 4.501, 15.477], [6.3, 0.676, 14.908], [0.71, 1.69, 17.617], [7.649, 2.305, 15.304], [4.339, 3.76, 13.478], [7.988, 10.544, 12.215], [6.408, 9.42, 13.781], [9.512, 3.516, 16.04], [0.708, 6.979, 17.587], [1.601, 9.848, 11.846], [4.398, 10.735, 15.958], [2.886, 7.989, 14.366]]}, "notes_on_the_results": {"known_limit": "Where our DFT code holds a lanthanide's 4f shell in the core, it uses pslibrary's PAW files with an added f projector. That projector was set by agreement with VASP, so a repeat in VASP isn't wholly independent. "}, "run_times": ["melt and quench of 2 cells with the learned potential PET-MAD, 64 runs (163 atoms): 2,611 to 8,496 s each on 4 vCPUs (AMD EPYC, Intel Xeon).", "r²SCAN relaxation in our DFT code, 128 runs (163 atoms): 133 to 1,072 s each on 16 vCPUs (AMD EPYC, Intel Xeon).", "HSE06 single point in our DFT code, 4 runs (163 atoms): 507 to 1,267 s each on 16 vCPUs (AMD EPYC, Intel Xeon)."]}